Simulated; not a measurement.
{"title": "On chlorinated monoclinic HfO₂(-111), with 9.2 Cl per nm², one Hf atom takes 2 PEt₃", "sort": "ligand addition", "process": "A model of a step in thermal atomic layer etching. Materials and reagents are varied systematically, so this pair needn't be a known or workable etch.", "surface": "chlorinated monoclinic HfO₂(-111), with 9.2 Cl per nm². The reacting atom is one of the top Hf atoms, chosen for its bonds to Cl. As prepared it has 4 O and 3 Cl as neighbours, of which no Cl is terminal. But the starting surface here is a rebuilt form that a search found, 0.76 eV below the prepared one in r²SCAN+rVV10, in which the Hf atom has already come out onto the surface, 3.2 Å from its site, and has 5 Cl and 1 O as neighbours. Some O and Cl have also changed sites.", "notation": "Each energy is that of its equation's right side less the left, so it's negative where energy is released. What isn't in square brackets is a gas. PEt₃ is triethylphosphine.", "series": [{"series": "On chlorides, heavier halides and chlorinated surfaces, a metal atom takes 2 PEt₃", "what_changes": "the surface", "here": "chlorinated monoclinic HfO₂(-111), with 9.2 Cl per nm²"}, {"series": "On chlorinated monoclinic HfO₂(-111), with 9.2 Cl per nm², one Hf atom takes 2 of a neutral base", "what_changes": "the ligand", "here": "PEt₃"}, {"series": "On chlorinated monoclinic HfO₂(-111), with 9.2 Cl per nm², one Hf atom takes one PEt₃ after another", "what_changes": "their number", "here": 2}], "method": {"slab": "The slab was cut from the bulk crystal, with 3 trilayers, of which the lowest is held. Some of the top layer's O were each exchanged for two Cl, at places that were sought with the learned potential PET-MAD and ranked in r²SCAN+rVV10. Its back has the same ending, which is held too. For this record DFT relaxed all but the 42 held atoms of the slab's 120 (Hf₃₆O₆₀Cl₂₄), in a periodic cell of 11.87 by 12.09 Å at 114° (1.31 nm²) that is 30 Å high.", "dft": "Plane-wave PAW DFT in our DFT code, with a cutoff of 570 eV (around which the plane waves fade out), the Γ point alone, Gaussian smearing of 0.02 eV and a dipole correction. Each gas is one molecule in a box, at the same cutoff. Structures were converged on r²SCAN+rVV10's own forces, to 0.03 eV/Å unless a doubt says otherwise, by our optimiser, in which a learned potential only chooses the next point. Each energy is then a single point with a search for lower electronic states, magnetic ones included. The values in HSE06-D3(BJ), rev-vdW-DF2, RPBE and ωB97M-V are such single points on r²SCAN+rVV10's structures, and not those methods' own minima or saddles. RPBE has no dispersion term, so can put a state that dispersion binds, as it does a large adsorbed molecule, far too high.", "search": "Each changed surface was searched with the potential PET-MAD-S 1.6, learned from r²SCAN without spin, with D3(BJ) added, in 288 to 768 relaxations from random starts, short hot dynamics, ligands placed anew and hops of anions. Only forms in which every ligand is whole and bonded to the reacting atom, and no other metal atom has moved by over 1.6 Å, were counted. Those counts include a deeper search, from new starts and with more moves of anions, for the starting surface, the surface with 1 PEt₃ on its Hf atom, the surface with 2 PEt₃ on its Hf atom and the surface without its Hf atom and 4 Cl. The prepared surface stays the start unless DFT puts another form over 0.1 eV lower. The vacancy was also searched without the limit on moves, which gained 0.1 eV at most. More starts were then made from these states' forms and their relatives' (with other ligands, or more or fewer, on this slab or a like one), and most were first relaxed and ranked with a second learned potential. Such a start led DFT to the given form of [the starting surface], [the surface with 1 PEt₃ on its Hf atom] and [the surface with 2 PEt₃ on its Hf atom]. This record's counts and times leave out that ranking, and the starts that weren't kept. Molecules' shapes and spins were searched with the learned potential OrbMol-v2. DFT relaxed the lowest one or few of each, and its own lowest is given. A lower form may exist."}, "known_errors": ["This sort of step hasn't been checked against measurements on surfaces.", "A search with twice the effort and another seed led DFT to a form of one of the changed surfaces over 0.1 eV lower in 11 of 46 repeated cases (by up to 1.33 eV). Those repeats were made without any deeper search. On halides, slabs with 1.5 to 2.1 times the atoms changed 12 cases' energies by 0.076 eV on average (2.1% of their mean size), and by at most 0.22. VASP, on the same structures and where it found the same total moments, changed 26 cases' energies by 0.035 eV on average (1.3% of their mean size), and by at most 0.18. A finer k-mesh changed 24 cases' energies by 0.007 eV on average (0.2% of their mean size), and by at most 0.08.", "With two or more ligands on the atom, one search alone can miss a far lower form. ", "Molecules and crystals passed our check of the changes between like cases, against measured or tabulated enthalpies, which include the vibrations that these energies lack. r²SCAN+rVV10's mean errors, with their shares of the enthalpies' mean size, were 0.17 eV (5%) for 19 sublimations of halides, 0.10 eV (9%) for 13 gaseous dimers and adducts, 0.31 eV (33%) for 9 gas reactions that each exchange two to four F for Cl (half of it from InF₃ alone) and 0.33 eV (35%) for 4 reactions that form gaseous acetylacetonates. In the first two groups its values mostly lie above the enthalpies. On r²SCAN+rVV10's structures the four shares were 4, 8, 50 and 52% in HSE06-D3(BJ); 11, 10, 39 and 46% in rev-vdW-DF2; 43, 42, 41 and 53% in RPBE; 4, 5, 35 and 24% in ωB97M-V.", "Energies are electronic ones, extrapolated to no smearing, with no zero-point, thermal or entropy terms and no spin–orbit coupling. They hold for this slab and coverage, and the slab's size wasn't varied for this case.", "These are differences between minima. No barrier was calculated, nor any decomposition of the ligands, and each gas is the one written molecule, though some would condense or form larger ones."], "doubts": ["Its Cl are crowded, as close as about 3 Å, so taking one off also releases strain.", "Some of these results are doubtful; see the notes after them."], "values": [{"quantity": "energy to take up the last ligand", "definition": "[the surface with 1 PEt₃ on its Hf atom] + PEt₃ → [the surface with 2 PEt₃ on its Hf atom]", "eV": {"r²SCAN+rVV10": -1.09, "HSE06-D3(BJ)": -1.3, "rev-vdW-DF2": -1.01, "RPBE": 0.45, "ωB97M-V": -1.19}, "agreement": "The 4 methods with dispersion agree on the sign, and span 0.29 eV, or 27% of r²SCAN+rVV10's value. RPBE, without dispersion, has the opposite sign to r²SCAN+rVV10."}, {"quantity": "energy for the atom to leave with its ligands", "definition": "[the surface with 2 PEt₃ on its Hf atom] → [the surface without its Hf atom and 4 Cl] + HfCl₄(PEt₃)₂", "eV": {"r²SCAN+rVV10": 2.22, "HSE06-D3(BJ)": 2.65, "rev-vdW-DF2": 1.9, "ωB97M-V": 2.43}}, {"quantity": "energy for the atom to leave as its plain halide", "definition": "[the starting surface] → [the surface without its Hf atom and 4 Cl] + HfCl₄", "eV": {"r²SCAN+rVV10": 2.27, "HSE06-D3(BJ)": 2.53, "rev-vdW-DF2": 1.85, "RPBE": 0.02, "ωB97M-V": 2.51}, "agreement": "The 4 methods with dispersion agree on the sign, and span 0.68 eV, or 30% of r²SCAN+rVV10's value."}, {"quantity": "energy of the whole removal from this site", "definition": "[the starting surface] + 2 PEt₃ → [the surface without its Hf atom and 4 Cl] + HfCl₄(PEt₃)₂", "eV": {"r²SCAN+rVV10": 0.13, "HSE06-D3(BJ)": 0.28, "rev-vdW-DF2": -0.02, "ωB97M-V": 0.33}}], "notes": ["With 1 PEt₃, 1 of the surface's own O has changed site. That state's energy includes this, on which the methods can differ much.", "With 1 PEt₃, the Hf atom has moved 4.0 Å from its place in the rebuilt surface, and is already partly removed.", "With 2 PEt₃, 1 of the surface's own O has changed site. That state's energy includes this, on which the methods can differ much.", "With 2 PEt₃, the Hf atom has moved 4.1 Å from its place in the rebuilt surface, and is already partly removed.", "Around the vacancy, 1 of the surface's own O has changed site. That state's energy includes this, on which the methods can differ much."], "states": {"about": "All of these are r²SCAN+rVV10's, unless a key names another method. An atom's number is its place in the cell, and a bonded neighbour is any atom within about 1.3 times the sum of the covalent radii. A slab's gap and edges are those of the whole thin slab at its k-points, surface states and underside included, so they aren't the material's own. Where a molecule has no bound empty level, its LUMO is a state of its box. The dipole is the whole cell's, and is positive where its positive end is on top. Numbers differ from state to state. Positions are those of the reacting atom, its ligands and their bonded neighbours, or of the atoms around a vacancy, with the vacuum along +z.", "each": [{"state": "the starting surface", "formula": "Hf₃₆O₆₀Cl₂₄", "other_starts_relaxed_by_dft_lie_higher_by_eV": [0.72, 0.72, 0.75, 0.76], "bonded_neighbours_Å": {"Hf107": "O104 2.06, Cl109 2.29, Cl110 2.34, Cl120 2.50, Cl114 2.52, Cl116 2.86"}, "bonds_that_tie_it_to_the_surface_Å": {"Hf107": [2.06, 2.5, 2.52, 2.86]}, "bader_charges_e": {"Hf107": 2.5}, "gap_eV": {"r²SCAN+rVV10": 3.55, "HSE06-D3(BJ)": 4.51}, "band_edges_from_the_vacuum_eV": {"r²SCAN+rVV10": {"highest_filled": -7.9, "lowest_empty": -4.36}, "HSE06-D3(BJ)": {"highest_filled": -8.5, "lowest_empty": -4.0}}, "dipole_e_Å": -0.1, "positions_Å": "O104 6.71 9.08 15.71; Hf107 6.29 8.54 17.65; Cl109 7.94 8.76 19.23; Cl110 4.61 7.65 19.00; Cl114 7.03 6.25 16.92; Cl116 3.93 8.69 16.04; Cl120 5.54 10.93 17.63"}, {"state": "the surface with 1 PEt₃ on its Hf atom", "formula": "Hf₃₆PC₆H₁₅O₆₀Cl₂₄", "other_starts_relaxed_by_dft_lie_higher_by_eV": [0.23, 0.24, 0.25, 2.36, 2.39, 2.43, 2.5], "bonded_neighbours_Å": {"Hf107": "Cl110 2.35, Cl120 2.35, Cl119 2.48, Cl117 2.51, Cl114 2.58, P121 2.75"}, "bonds_that_tie_it_to_the_surface_Å": {"Hf107": [2.48, 2.51, 2.58]}, "ligands'_bonds_to_metal_atoms_Å": ["PEt₃: P121–Hf107 2.75"], "rise_from_its_starting_place_Å": 1.2, "bader_charges_e": {"Hf107": 2.43, "P121": 1.52, "sum over the ligands": 0.19}, "gap_eV": {"r²SCAN+rVV10": 3.62, "HSE06-D3(BJ)": 4.6}, "dipole_e_Å": 0.96}, {"state": "the surface with 2 PEt₃ on its Hf atom", "formula": "Hf₃₆P₂C₁₂H₃₀O₆₀Cl₂₄", "other_starts_relaxed_by_dft_lie_higher_by_eV": [0.06, 0.25, 0.25, 2.28, 2.63, 2.74], "bonded_neighbours_Å": {"Hf107": "Cl110 2.39, Cl120 2.40, Cl117 2.56, Cl114 2.59, Cl119 2.60, P121 2.81, P143 2.82"}, "bonds_that_tie_it_to_the_surface_Å": {"Hf107": [2.56, 2.59, 2.6]}, "ligands'_bonds_to_metal_atoms_Å": ["PEt₃: P121–Hf107 2.81", "PEt₃: P143–Hf107 2.82"], "rise_from_its_starting_place_Å": 1.42, "bader_charges_e": {"Hf107": 2.37, "P121": 1.53, "P143": 1.54, "sum over the ligands": 0.36}, "gap_eV": {"r²SCAN+rVV10": 3.01, "HSE06-D3(BJ)": 3.87}, "band_edges_from_the_vacuum_eV": {"r²SCAN+rVV10": {"highest_filled": -5.63, "lowest_empty": -2.62}, "HSE06-D3(BJ)": {"highest_filled": -6.13, "lowest_empty": -2.26}}, "dipole_e_Å": 1.17, "positions_Å": "Hf107 8.89 5.75 19.07; Cl110 8.69 7.80 20.28; Cl114 7.30 5.79 17.03; Cl117 10.01 3.82 17.82; Cl119 10.32 7.22 17.46; Cl120 8.81 4.13 20.83; P121 6.19 5.74 19.87; C122 5.08 7.03 19.17; C123 5.33 8.47 19.59; C124 5.96 5.91 21.68; C125 4.51 5.92 22.15; C126 5.26 4.21 19.42; C127 5.58 2.95 20.22; H128 5.13 6.94 18.08; H129 4.06 6.73 19.44; H130 6.31 8.82 19.25; H131 5.30 8.60 20.67; H132 4.57 9.12 19.15; H133 6.47 6.84 21.97; H134 6.52 5.10 22.14; H135 3.96 6.77 21.75; H136 4.46 5.98 23.24; H137 3.99 5.01 21.85; H138 4.20 4.46 19.50; H139 5.47 4.04 18.36; H140 5.42 3.10 21.29; H141 4.92 2.15 19.89; H142 6.60 2.63 20.07; P143 11.46 5.96 20.23; C144 12.64 4.59 19.88; C145 12.28 3.23 20.47; C146 11.35 6.05 22.06; C147 12.67 6.20 22.81; C148 12.55 7.38 19.79; C149 12.03 8.78 20.11; H150 12.72 4.53 18.79; H151 13.62 4.92 20.25; H152 11.34 2.86 20.08; H153 12.21 3.26 21.55; H154 13.06 2.50 20.20; H155 10.82 5.15 22.37; H156 10.68 6.88 22.28; H157 13.36 5.38 22.59; H158 12.49 6.20 23.88; H159 13.18 7.13 22.56; H160 13.49 7.20 20.32; H161 12.77 7.29 18.72; H162 11.75 8.88 21.16; H163 12.80 9.52 19.89; H164 11.15 9.02 19.50"}, {"state": "PEt₃", "formula": "PC₆H₁₅", "other_starts_relaxed_by_dft_lie_higher_by_eV": [0.1], "bader_charges_e": {"P1": 1.51}}, {"state": "the surface without its Hf atom and 4 Cl", "formula": "Hf₃₅O₆₀Cl₂₀", "other_starts_relaxed_by_dft_lie_higher_by_eV": [0.0, 0.34, 0.34, 0.5], "bonded_neighbours_Å": {"Cl115": "Hf94 2.48, Hf101 2.60", "O104": "Hf88 1.93, Hf101 1.98", "Hf101": "O104 1.98, O98 1.98, O77 2.00, O93 2.15, O87 2.29, Cl115 2.60", "Hf94": "O99 2.06, O85 2.11, O82 2.12, O93 2.16, O73 2.22, Cl115 2.48, Cl111 2.68", "Cl108": "Hf59 2.53, Hf89 2.55", "Cl109": "Hf95 2.54, Hf100 2.62", "Hf89": "O105 2.04, O80 2.05, O85 2.20, O83 2.25, O71 2.34, Cl114 2.38, Cl108 2.55", "Hf88": "O104 1.93, O84 2.08, O92 2.14, O79 2.20, O72 2.24, O87 2.26, Cl113 2.69"}, "gap_eV": {"r²SCAN+rVV10": 3.48, "HSE06-D3(BJ)": 4.45}, "dipole_e_Å": 0.34, "positions_Å": "Hf88 2.24 9.04 14.48; Hf89 7.80 5.41 14.71; Hf94 8.46 9.37 14.71; Hf101 5.12 10.62 14.81; O104 3.85 9.27 15.52; Cl108 5.81 6.82 13.96; Cl109 3.71 5.14 16.27; Cl115 6.57 9.03 16.29"}, {"state": "HfCl₄(PEt₃)₂", "formula": "HfP₂C₁₂H₃₀Cl₄", "other_starts_relaxed_by_dft_lie_higher_by_eV": [0.05], "bonded_neighbours_Å": {"Hf1": "Cl5 2.36, Cl4 2.37, Cl3 2.41, Cl2 2.41, P6 2.83, P28 2.83"}, "bader_charges_e": {"Hf1": 2.38, "Cl2": -0.68, "Cl3": -0.68, "Cl4": -0.65, "Cl5": -0.65, "P6": 1.52, "P28": 1.52}, "homo_lumo_gap_eV": {"r²SCAN+rVV10": 4.0, "HSE06-D3(BJ)": 4.82}, "positions_Å": "Hf1 11.18 9.68 12.40; Cl2 10.07 7.65 11.72; Cl3 11.95 11.96 12.26; Cl4 10.11 9.83 14.50; Cl5 13.29 8.75 12.90; P6 12.01 9.52 9.70; C7 10.72 9.00 8.50; C8 11.19 8.66 7.08; C9 12.72 11.05 8.97; C10 14.12 11.38 9.49; C11 13.35 8.29 9.44; C12 12.95 6.85 9.72; H13 10.22 8.15 8.95; H14 9.97 9.80 8.47; H15 11.87 7.81 7.08; H16 10.33 8.40 6.46; H17 11.70 9.50 6.61; H18 12.73 10.96 7.88; H19 12.03 11.87 9.22; H20 14.42 12.37 9.15; H21 14.85 10.66 9.13; H22 14.15 11.38 10.58; H23 13.71 8.41 8.41; H24 14.16 8.59 10.11; H25 12.11 6.53 9.11; H26 13.79 6.19 9.51; H27 12.67 6.72 10.77; P28 8.86 10.95 11.39; C29 9.15 12.24 10.10; C30 7.96 13.10 9.71; C31 7.57 9.86 10.67; C32 6.80 9.06 11.72; C33 7.93 11.87 12.69; C34 8.68 13.05 13.30; H35 9.97 12.85 10.48; H36 9.54 11.71 9.22; H37 7.60 13.69 10.56; H38 8.24 13.80 8.93; H39 7.12 12.51 9.34; H40 6.88 10.46 10.07; H41 8.09 9.18 9.99; H42 6.17 8.31 11.23; H43 6.15 9.70 12.31; H44 7.48 8.53 12.39; H45 6.98 12.19 12.25; H46 7.70 11.14 13.47; H47 8.96 13.79 12.54; H48 8.05 13.55 14.03; H49 9.59 12.72 13.79"}, {"state": "HfCl₄", "formula": "HfCl₄", "bonded_neighbours_Å": {"Hf1": "Cl5 2.30, Cl4 2.30, Cl2 2.30, Cl3 2.30"}, "bader_charges_e": {"Hf1": 2.39, "Cl5": -0.6}}]}, "notes_on_the_results": {"doubts": ["In the surface with 2 PEt₃ on its Hf atom the ligands come within 2.6 Å of their periodic images, so its energy is that of a crowded layer."]}, "run_times": ["r²SCAN+rVV10 relaxation in our DFT code, with the learned potential PET-MAD choosing the steps, 32 runs (115 to 164 atoms): 49 to 403 s each on 16 vCPUs (AMD EPYC, AMD EPYC 9755, Intel Xeon, Intel Xeon 6975P-C).", "r²SCAN+rVV10 single point in our DFT code, with a search for lower electronic states, 32 runs (115 to 164 atoms): 109 to 396 s each on 16 vCPUs (AMD EPYC, AMD EPYC 9755, Intel Xeon).", "search for low forms with the learned potential PET-MAD and D3(BJ), 6 runs (115 to 164 atoms): 2,435 to 7,460 s each on 16 vCPUs (AMD EPYC, Intel Xeon).", "search for low forms with the learned potential PET-MAD and D3(BJ), 3 runs (115 to 120 atoms): 1,703 to 2,134 s each on 32 vCPUs (AMD EPYC, Intel Xeon).", "rev-vdW-DF2 single point in our DFT code, with a search for lower electronic states, 5 runs (115 to 164 atoms): 59 to 180 s each on 16 vCPUs (AMD EPYC, AMD EPYC 9755).", "RPBE single point in our DFT code, with a search for lower electronic states, 5 runs (115 to 164 atoms): 42 to 179 s each on 16 vCPUs (AMD EPYC, AMD EPYC 9755).", "HSE06-D3(BJ) single point in our DFT code, with a search for lower electronic states, 3 runs (120 to 164 atoms): 22 to 31 s each on one H100.", "ωB97M-V single point in our DFT code, with a search for lower electronic states, 3 runs (120 to 164 atoms): 77 to 83 s each on one H100.", "search for a molecule's low forms with the learned potential OrbMol-v2, 3 runs (5 to 49 atoms): 9 to 183 s each on 8 vCPUs (AMD EPYC, Intel Xeon).", "r²SCAN+rVV10 relaxation of a molecule in our DFT code, with the learned potential OrbMol-v2 choosing the steps, 5 runs (5 to 49 atoms): 17 to 131 s each on 16 vCPUs (AMD EPYC, Intel Xeon).", "r²SCAN+rVV10 single point of a molecule in our DFT code, with a search for lower electronic states, 3 runs (5 to 22 atoms): 41 to 63 s each on 8 vCPUs (AMD EPYC).", "rev-vdW-DF2 single point of a molecule in our DFT code, with a search for lower electronic states, 2 runs (5 to 22 atoms): 23 to 40 s each on 8 vCPUs (AMD EPYC).", "RPBE single point of a molecule in our DFT code, with a search for lower electronic states, 2 runs (5 to 22 atoms): 12 to 18 s each on 8 vCPUs (AMD EPYC).", "HSE06-D3(BJ) single point of a molecule in our DFT code, with a search for lower electronic states (22 atoms): 15 s on one H200.", "ωB97M-V single point of a molecule in our DFT code, with a search for lower electronic states, 2 runs (5 to 22 atoms): 16 to 21 s each on one H200.", "HSE06-D3(BJ) single point in our DFT code, with a search for lower electronic states (115 atoms): 23 s on one H200.", "ωB97M-V single point in our DFT code, with a search for lower electronic states (115 atoms): 60 s on one H200.", "r²SCAN+rVV10 single point of a molecule in our DFT code, with a search for lower electronic states, 2 runs (49 atoms): 119 to 170 s each on 16 vCPUs (AMD EPYC, Intel Xeon).", "rev-vdW-DF2 single point of a molecule in our DFT code, with a search for lower electronic states (49 atoms): 257 s on 16 vCPUs (Intel Xeon).", "RPBE single point of a molecule in our DFT code, with a search for lower electronic states (49 atoms): 38 s on 16 vCPUs (AMD EPYC).", "HSE06-D3(BJ) single point of a molecule in our DFT code, with a search for lower electronic states (49 atoms): 234 s on 16 vCPUs (Intel Xeon).", "a run of our DFT code that needed more memory (49 atoms): 130 s on 16 vCPUs (Intel Xeon).", "ωB97M-V single point of a molecule in our DFT code, with a search for lower electronic states (49 atoms): 54 s on one H100.", "HSE06-D3(BJ) single point of a molecule in our DFT code, with a search for lower electronic states (5 atoms): 12 s on one H100.", "HSE06-D3(BJ) single point in our DFT code, with a search for lower electronic states (115 atoms): 547 s on 16 vCPUs (AMD EPYC).", "ωB97M-V single point in our DFT code, with a search for lower electronic states (115 atoms): 2,744 s on 16 vCPUs (AMD EPYC)."]}